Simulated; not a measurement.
{"formula": "NiZr3S6", "space_group": "R-3", "property": "band gap", "method": {"name": "HSE06, without phonons or spin–orbit coupling", "program": "dft", "known_error": "In our tests HSE06 left no gap in two magnets that are measured to have one of about 1 eV or more."}, "notes": ["The calculation keeps the crystal's symmetry, so it could miss a gap that needs orbitals or charges to order, or atoms to pair.", "The remaining notes are on the crystal's structure and ground state.", "Without a U, r²SCAN can turn an insulating sulfide or selenide with moments into a metal, as r²SCAN did GaV₄S₈ in our tests, though most such metals had no gap in HSE06 either.", "r²SCAN can give a metal moments that are too large, or that the real one lacks, and can choose the wrong order."], "structure": {"cell": {"a": 6.254, "c": 17.455}, "sites": [["Ni", "3a", 0, 0, 0], ["Zr", "3b", 0, 0, 0.5], ["Zr", "6c", 0, 0, 0.1742], ["S", "18f", 0.0057, 0.3244, 0.0801]], "relaxed_in": "r²SCAN", "starting_structure": "a calculated one from the Alexandria database"}, "values": {"band_gap_eV": 0.0, "sizes_of_the_largest_moments_within_atomic_spheres_μB": {"Ni": 0.98}}, "ground_state": {"method": "r²SCAN", "program": "dft", "energy_above_hull_meV_per_atom": 61, "band_gap_eV": 0.0, "magnetic_order": "antiferromagnetic"}, "run_times": {"this_property": ["HSE06 single point with band energies, 2 runs (20 atoms, 48 k-points, bands at 14 k-points, spin-polarised): 1.8 to 2.0 min each on 32 vCPUs (AMD EPYC).", "PBEsol+U single point, 2 runs (20 atoms, 8 k-points, spin-polarised): 9 to 16 s each on 4 vCPUs (AMD EPYC).", "PBEsol+U search for the lowest filling of the orbitals (20 atoms, 8 k-points, spin-polarised, light settings): 98 s on 4 vCPUs (AMD EPYC).", "Together these used 2.2 vCPU-hours."]}}